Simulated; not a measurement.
{"material": "amorphous SiO₂/largely crystalline HfO₂ with an oxide layer of 50% B and 50% Mo", "family": "dipole layers between amorphous silica and largely crystalline hafnia", "design": {"dopant": "Mo", "codopant": "B", "share": 50}, "added_cations_1e14_per_cm2": {"B": 3.63, "Mo": 3.63}, "method": "Learned potentials made this structure. NEP89 quenched the two films, and PET-MAD relaxed them, and then, with every mass set to 25 u, melted the middle of the stack at 5000 K, held it at 3200 K for 4.5 ps, cooled it to 1400 K in 9 ps and then to 100 K, and relaxed it. r²SCAN at 500 eV (PAW, Γ point, dipole correction) then relaxed it for up to 12 steps, towards 0.12 eV/Å. Atoms tagged 0 stayed where the potentials put them, and those tagged 2 moved as one body. The undoped stacks' and crystalline oxides' values were calculated beforehand in the DFT code, with the same PAW files. A threshold shift is the vacuum step of a blank, which is the same stack with a layer of HfO₂, less this stack's.", "check_against_measurements": "This method missed its check: for six elements, differences between mean shifts were 0.32 V off, where 0.25 was allowed and predicting no change gives 0.44. That supports a large change's direction, and not its size. The other quantities are unchecked. No measured shift was compared for B. No measured shift was compared for Mo.", "limits": "There is no silicon channel, gate metal or fixed charge, and the layer was put at the interface by hand. The potentials have no explicit long-range electrostatics. PET-MAD's energies favour large dipoles more than r²SCAN's do, so it probably exaggerates differences between layers. The slab's free faces can set its gap. The melt's height is fixed by an assumed volume for each oxide, which the added thickness mostly repeats.", "note": "This is one small glass. Its step scatters from glass to glass by 0.6 to 1.2 V, depending on the layer, so only the mean of many is a prediction. A state's shares are as the DFT code divides it among the atoms, and another division would give other shares.", "zero_of_the_shifts": "The blank only adds HfO₂ to HfO₂, which should shift nothing, yet its vacuum step lies 0.26 ± 0.05 V from that of the stack with no layer, for an unknown cause. So the zero of these shifts is unsure by about that much, and those from the blank were mostly more negative than the measured ones. This layer's mean shift is negative from the blank and positive from the stack with no layer, so the calculation doesn't show which way it moves a threshold.", "threshold_shift_of_all_cells_V": {"mean": -0.224, "standard_error": 0.072, "cells": 122, "mean_from_the_stack_with_no_layer": 0.048}, "r2SCAN": {"vacuum_step_hafnia_less_silica_eV": -0.848, "slab_gap_eV": 1.949, "highest_filled_state_shares": {"O": 0.95, "Si": 0.0, "Hf": 0.04, "Mo": 0.0, "B": 0.0}, "lowest_empty_state_shares": {"O": 0.37, "Si": 0.0, "Hf": 0.02, "Mo": 0.61, "B": 0.0}, "threshold_shift_V": -0.77, "largest_force_left_eV_per_angstrom": 0.09, "dopants": {"B": {"effective_coordination_number": 2.99, "oxygen_bond_angstrom": 1.364, "share_of_its_oxygens_on_Si": 0.6, "share_of_its_oxygens_on_Hf": 0.1}, "Mo": {"effective_coordination_number": 3.8, "oxygen_bond_angstrom": 1.773, "share_of_its_oxygens_on_Si": 0.12, "share_of_its_oxygens_on_Hf": 0.56}}, "Si_O_Si_bridges": 44, "oxygens_on_one_Si": 8, "O_O_bonds": 0}, "structure_from_the_learned_potentials": {"cell_angstrom": [10.5, 10.5, 30.0], "elements": "O O O O Si O Si O O O O O Si O O Si Si Si O Si Si O O O Si O Si O O Si O O O Si O O O O O Si Si O O Si O O O O O Si Si O O O O O O Si Si O Si O O O Si Si O O Si O O Si O O Hf Hf O O O O O O O O O Hf Hf O Hf O Hf Hf Hf Hf O O Hf O Hf O O O O O O O O Hf Hf O Hf Hf Hf O O O Hf O O O O O O Hf O Hf O O O O O O Hf Hf O O O Hf O O O O Hf Hf Mo O B O O Mo O Mo O O O B O O B O O O O O O O Mo B O O", "tags": "10110000110111101011100100001110110111110001000101110100000011100101001011211212112221121211122221221211121222221122222121121111121221211112221211111111111111111111111111", "positions_angstrom": [[2.169, 7.128, 10.743], [8.443, 6.073, 7.98], [6.521, 4.546, 12.537], [5.313, 10.456, 12.171], [9.724, 2.888, 8.462], [2.887, 0.908, 8.166], [4.263, 3.494, 7.134], [10.034, 6.24, 5.97], [0.773, 9.089, 10.279], [0.982, 10.484, 13.002], [4.219, 4.968, 6.467], [9.29, 4.571, 12.277], [3.548, 1.802, 9.38], [4.662, 6.832, 10.729], [1.303, 3.739, 12.379], [7.697, 0.242, 5.991], [10.144, 9.566, 12.905], [8.454, 5.959, 6.347], [7.279, 1.446, 11.238], [2.628, 3.614, 11.417], [5.001, 4.556, 13.127], [3.634, 6.554, 8.329], [2.22, 6.694, 6.164], [9.213, 10.22, 11.711], [1.938, 1.7, 7.08], [7.77, 4.581, 5.757], [6.352, 8.117, 6.251], [4.83, 7.526, 6.107], [7.835, 5.501, 10.441], [6.039, 0.47, 10.836], [9.721, 2.07, 12.268], [3.028, 2.708, 6.378], [8.908, 8.803, 9.11], [9.11, 5.689, 9.426], [8.655, 2.882, 7.274], [9.334, 1.812, 9.68], [4.425, 6.074, 13.2], [3.985, 3.608, 12.313], [2.554, 2.196, 10.613], [8.899, 1.247, 11.16], [7.491, 9.409, 8.634], [9.236, 10.458, 5.548], [0.541, 7.594, 8.065], [0.684, 7.625, 11.035], [6.641, 9.567, 5.519], [3.904, 3.24, 8.726], [10.012, 4.357, 9.096], [6.671, 9.77, 9.967], [6.643, 8.289, 7.834], [3.326, 6.314, 9.94], [7.884, 5.315, 12.059], [1.956, 10.304, 15.154], [7.672, 0.173, 7.625], [10.108, 6.653, 10.297], [0.144, 10.117, 7.832], [0.609, 8.67, 5.664], [5.844, 3.1, 6.963], [0.024, 8.908, 8.913], [0.727, 7.261, 6.465], [7.322, 1.73, 5.439], [10.272, 3.45, 12.836], [9.463, 9.473, 14.371], [2.823, 4.824, 10.355], [1.306, 0.767, 5.908], [0.179, 10.134, 6.202], [4.759, 7.372, 12.268], [0.671, 2.4, 7.88], [9.968, 3.387, 14.46], [3.73, 6.478, 6.731], [7.495, 7.1, 5.705], [4.909, 1.149, 9.91], [7.357, 3.101, 6.346], [7.601, 5.406, 20.643], [2.899, 3.638, 19.005], [7.486, 7.099, 24.133], [1.36, 3.644, 20.502], [10.377, 8.799, 20.871], [8.633, 1.85, 24.561], [7.725, 0.849, 18.116], [8.96, 3.601, 22.748], [7.687, 1.771, 20.631], [2.402, 8.869, 20.697], [3.383, 5.346, 24.558], [0.986, 3.597, 22.555], [0.946, 8.849, 24.513], [1.151, 0.041, 20.436], [9.264, 1.977, 19.254], [8.635, 8.848, 24.561], [6.558, 3.578, 20.401], [6.234, 3.602, 22.548], [3.799, 8.85, 19.197], [3.764, 1.825, 19.287], [1.186, 7.166, 20.448], [7.486, 3.6, 24.134], [3.389, 8.853, 24.557], [6.193, 8.851, 24.502], [4.825, 8.852, 23.028], [10.317, 5.395, 20.921], [10.077, 8.85, 23.039], [3.388, 1.85, 24.557], [2.631, 7.165, 18.906], [3.705, 3.6, 22.74], [7.687, 9.106, 19.986], [5.064, 5.075, 20.735], [3.665, 8.856, 17.093], [3.709, 7.1, 22.748], [2.331, 1.838, 20.732], [4.825, 1.852, 23.027], [7.488, 0.098, 24.134], [0.944, 1.851, 24.516], [10.076, 1.851, 23.04], [2.238, 3.598, 24.138], [6.494, 0.139, 20.469], [10.104, 0.106, 19.053], [8.958, 7.103, 22.742], [6.188, 5.351, 24.505], [2.238, 7.1, 24.138], [6.235, 7.098, 22.546], [0.987, 7.103, 22.554], [5.601, 2.86, 18.669], [3.708, 0.102, 22.741], [2.354, 5.434, 20.712], [8.015, 3.625, 18.933], [2.243, 0.099, 24.139], [9.811, 2.15, 17.034], [6.678, 7.245, 20.287], [0.022, 3.642, 19.039], [10.372, 1.867, 20.94], [5.065, 1.839, 20.906], [0.941, 5.354, 24.506], [1.893, 7.416, 15.406], [8.631, 5.352, 24.557], [4.822, 5.349, 23.03], [3.78, 5.531, 19.23], [6.192, 1.853, 24.501], [2.665, 0.136, 18.943], [10.428, 6.984, 18.857], [9.132, 5.346, 19.232], [5.172, 8.984, 20.846], [8.961, 0.1, 22.748], [0.987, 0.099, 22.558], [6.236, 0.099, 22.548], [9.302, 8.666, 18.497], [10.072, 5.353, 23.033], [2.062, 8.836, 16.306], [3.293, 0.338, 13.287], [8.571, 8.832, 15.241], [8.715, 8.855, 16.583], [4.188, 5.089, 17.187], [9.03, 3.334, 16.068], [5.275, 0.257, 18.758], [3.84, 3.747, 16.094], [3.792, 8.641, 12.591], [4.096, 2.14, 16.875], [9.182, 4.856, 16.861], [7.278, 7.582, 13.462], [5.906, 0.398, 16.065], [2.239, 3.833, 15.593], [2.066, 0.018, 13.808], [7.304, 2.753, 16.183], [8.108, 6.583, 13.046], [6.232, 7.883, 12.642], [7.977, 7.0, 18.732], [0.149, 8.047, 12.495], [7.487, 8.212, 14.641], [5.148, 7.156, 19.052], [6.242, 1.433, 17.345], [4.144, 9.975, 12.677], [0.76, 8.96, 17.462], [5.003, 3.955, 14.65]]}, "structure_after_r2SCAN": {"cell_angstrom": [10.5, 10.5, 30.0], "elements": "O O O O Si O Si O O O O O Si O O Si Si Si O Si Si O O O Si O Si O O Si O O O Si O O O O O Si Si O O Si O O O O O Si Si O O O O O O Si Si O Si O O O Si Si O O Si O O Si O O Hf Hf O O O O O O O O O Hf Hf O Hf O Hf Hf Hf Hf O O Hf O Hf O O O O O O O O Hf Hf O Hf Hf Hf O O O Hf O O O O O O Hf O Hf O O O O O O Hf Hf O O O Hf O O O O Hf Hf Mo O B O O Mo O Mo O O O B O O B O O O O O O O Mo B O O", "tags": "10110000110111101011100100001110110111110001000101110100000011100101001011211212112221121211122221221211121222221122222121121111121221211112221211111111111111111111111111", "positions_angstrom": [[2.23, 7.148, 10.772], [8.443, 6.073, 7.98], [6.582, 4.487, 12.434], [5.474, 10.394, 12.181], [9.724, 2.888, 8.462], [2.887, 0.908, 8.166], [4.263, 3.494, 7.134], [10.034, 6.24, 5.97], [0.814, 9.084, 10.252], [1.054, 10.518, 12.9], [4.219, 4.968, 6.467], [9.325, 4.507, 12.073], [3.559, 1.794, 9.375], [4.723, 6.856, 10.736], [1.369, 3.796, 12.281], [7.697, 0.242, 5.991], [10.214, 9.606, 12.842], [8.454, 5.959, 6.347], [7.324, 1.482, 11.218], [2.686, 3.629, 11.345], [5.083, 4.48, 13.054], [3.634, 6.554, 8.329], [2.22, 6.694, 6.164], [9.259, 10.231, 11.655], [1.938, 1.7, 7.08], [7.77, 4.581, 5.757], [6.352, 8.117, 6.251], [4.83, 7.526, 6.107], [7.838, 5.596, 10.407], [6.091, 0.495, 10.838], [9.794, 2.055, 12.264], [3.028, 2.708, 6.378], [8.909, 8.798, 9.11], [9.135, 5.708, 9.417], [8.655, 2.882, 7.274], [9.354, 1.821, 9.669], [4.522, 6.001, 13.184], [4.054, 3.575, 12.211], [2.539, 2.208, 10.567], [8.941, 1.264, 11.151], [7.491, 9.409, 8.634], [9.236, 10.458, 5.548], [0.541, 7.594, 8.065], [0.734, 7.628, 11.023], [6.641, 9.567, 5.519], [3.904, 3.24, 8.726], [10.012, 4.357, 9.096], [6.684, 9.793, 9.953], [6.643, 8.289, 7.834], [3.381, 6.348, 9.947], [7.928, 5.289, 12.0], [2.21, 10.186, 14.957], [7.672, 0.173, 7.625], [10.161, 6.657, 10.28], [0.144, 10.117, 7.832], [0.609, 8.67, 5.664], [5.844, 3.1, 6.963], [0.024, 8.908, 8.913], [0.727, 7.261, 6.465], [7.322, 1.73, 5.439], [10.353, 3.479, 12.713], [9.548, 9.554, 14.3], [2.881, 4.852, 10.311], [1.306, 0.767, 5.908], [0.179, 10.134, 6.202], [4.869, 7.328, 12.3], [0.671, 2.4, 7.88], [10.182, 3.558, 14.332], [3.73, 6.478, 6.731], [7.495, 7.1, 5.705], [4.907, 1.153, 9.956], [7.357, 3.101, 6.346], [8.2, 5.293, 20.436], [3.463, 3.554, 18.735], [8.099, 7.007, 23.89], [1.944, 3.565, 20.26], [10.964, 8.71, 20.61], [9.247, 1.757, 24.318], [8.306, 0.819, 17.753], [9.573, 3.509, 22.505], [8.273, 1.659, 20.343], [2.992, 8.779, 20.448], [3.997, 5.254, 24.316], [1.6, 3.504, 22.312], [1.56, 8.757, 24.271], [1.736, -0.04, 20.193], [9.861, 1.889, 18.992], [9.248, 8.755, 24.318], [7.156, 3.484, 20.159], [6.848, 3.509, 22.306], [4.363, 8.751, 18.934], [4.328, 1.735, 19.047], [1.785, 7.067, 20.21], [8.1, 3.507, 23.892], [4.003, 8.761, 24.315], [6.807, 8.759, 24.26], [5.439, 8.759, 22.785], [10.944, 5.286, 20.693], [10.691, 8.758, 22.796], [4.002, 1.758, 24.314], [3.21, 7.073, 18.656], [4.319, 3.507, 22.497], [8.258, 9.026, 19.778], [5.686, 5.017, 20.482], [4.154, 8.805, 16.822], [4.323, 7.008, 22.505], [2.925, 1.758, 20.494], [5.438, 1.759, 22.785], [8.102, 0.006, 23.892], [1.558, 1.759, 24.273], [10.69, 1.758, 22.797], [2.852, 3.506, 23.895], [7.061, 0.044, 20.25], [10.683, 0.032, 18.808], [9.572, 7.01, 22.5], [6.802, 5.258, 24.262], [2.852, 7.007, 23.896], [6.849, 7.006, 22.304], [1.601, 7.01, 22.311], [6.157, 2.819, 18.42], [4.322, 0.01, 22.498], [2.971, 5.343, 20.475], [8.593, 3.537, 18.678], [2.857, 0.007, 23.897], [10.283, 2.174, 16.797], [7.23, 7.131, 20.07], [0.609, 3.555, 18.803], [10.967, 1.784, 20.689], [5.664, 1.748, 20.654], [1.555, 5.262, 24.264], [2.386, 7.309, 15.161], [9.245, 5.26, 24.315], [5.436, 5.257, 22.787], [4.372, 5.457, 18.992], [6.806, 1.76, 24.259], [3.239, 0.043, 18.71], [11.002, 6.875, 18.657], [9.718, 5.261, 19.022], [5.747, 8.889, 20.599], [9.575, 0.007, 22.506], [1.601, 0.006, 22.316], [6.85, 0.007, 22.306], [9.856, 8.564, 18.34], [10.686, 5.261, 22.791], [2.532, 8.722, 16.07], [3.368, 0.37, 13.041], [8.778, 8.813, 15.198], [9.069, 8.791, 16.51], [4.655, 5.065, 16.951], [9.427, 3.434, 16.0], [5.87, 0.179, 18.496], [4.14, 3.612, 16.078], [3.93, 8.614, 12.648], [4.526, 1.977, 16.761], [9.685, 4.965, 16.764], [7.414, 7.501, 13.498], [6.453, 0.483, 15.741], [2.503, 3.705, 15.699], [2.187, 0.006, 13.632], [7.714, 2.863, 16.037], [8.202, 6.465, 13.083], [6.35, 7.8, 12.694], [8.544, 6.908, 18.564], [0.196, 8.069, 12.474], [7.687, 8.157, 14.647], [5.726, 7.077, 18.796], [6.772, 1.381, 17.126], [4.271, 9.954, 12.625], [1.254, 8.8, 17.252], [5.133, 3.779, 14.524]]}, "run_times": ["melt and quench of 2 cells with the learned potential PET-MAD, 64 runs (170 atoms): 2,168 to 5,358 s each on 4 vCPUs (AMD EPYC, Intel Xeon).", "r²SCAN relaxation, 128 runs (170 atoms): 112 to 1,341 s each on 16 vCPUs (AMD EPYC, Intel Xeon).", "HSE06 single point, 4 runs (170 atoms): 652 to 922 s each on 16 vCPUs (AMD EPYC, Intel Xeon)."]}